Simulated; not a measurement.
{"reaction": "P(NH2)3 → P(NH2)2 + NH2", "what": "Loss of NH2 from triaminophosphine as a radical, in the gas", "ligands": {"NH2": "amido"}, "about": "Each species is calculated as one uncharged molecule in vacuum, in its lowest form found, whatever its form in a real solid, liquid or vapour. Molecules are chosen to fill series, and some have never been made.", "series": ["Loss of NH2 from M(NH2)3 as a radical, in the gas", "Loss of X from PX3 as a radical, in the gas", "Loss of NH2 from P(NH2)Z2 as a radical, in the gas"], "method": {"program": "The DFT code, in Gaussian basis sets, with all electrons and scalar relativity (X2C).", "structures": "Shapes, conformers and spins were searched with the learned potential OrbMol-v2. The lowest few of each spin were then relaxed in PBE0-D3(BJ), which also gave the harmonic vibrations. That used x2c-TZVPPall on C and H, and the energies' basis on other atoms.", "energies": "Single points on those structures, each with a search for lower electronic states, in x2c-TZVPPall (quadruple zeta from K on) with added diffuse functions, and with no counterpoise correction. Open shells are unrestricted, and so is a singlet where that lowers it. Each species has the spin that is lowest in ωB97M-V, which is the main method. ωB97M(2) is a double hybrid.", "CCSD(T)": "On restricted Hartree–Fock orbitals, in x2c-TZVPPall, plus MP2's change on going to x2c-QZVPPall with added diffuse functions. Hf to Hg instead have cc-pwCVTZ-PP and cc-pwCVQZ-PP, with core potentials. The valence is correlated, with any shells just under it, and the rest is frozen. It isn't extrapolated to a complete basis.", "thermal_terms": "An ideal gas at 1 bar, of rigid rotors with PBE0-D3(BJ)'s unscaled harmonic vibrations. The entropy of modes under about 100 cm⁻¹ is damped by Grimme's formula. Only one conformer counts, so entropies and free energies of floppy molecules are rough. All the methods share these terms, and the spin–orbit shift.", "charges_and_bond_orders": "Intrinsic charges and spin populations come from the DFT code's own form of intrinsic atomic orbitals, and bond orders are Wiberg–Mayer indices in similar orbitals.", "spin_orbit_coupling": "Only degenerate radicals' first-order lowering is counted, from their PBE0 orbitals, or for a free atom from the DFT code's built-in PBE atom."}, "check_against_measurements": "This reaction counts as unchecked, as the check had too few cases like it. On 36 measured main-group bond enthalpies (nearly all to H, halogens or alkyls, and none of them to Ga or In), ωB97M-V is off by a mean of 10 kJ/mol (3.1%), and passes the marks that were set beforehand.", "check_of_the_search": "Of 139 random reactions that were searched again, with 2.5 times the effort and other random starts, 0 of 263 species and 2 of 32 saddles came out over 4 kJ/mol lower. The largest fall in a barrier was 41 kJ/mol (13%). The reaction enthalpies moved by a mean of 0.1 kJ/mol (0.04%). That leaves out 1 whose repeat hadn't ended.", "products_less_reactants": {"enthalpy_at_298_K_kJ_per_mol": {"ωB97M-V": 349.9, "PBE0-D3(BJ)": 334.7, "r²SCAN-D4": 322.4, "ωB97M(2)": 352.4, "CCSD(T)": 343.4}, "agreement": "The 5 values agree on its sign. They span 30 kJ/mol, or 9% of ωB97M-V's.", "its_parts_kJ_per_mol": {"ωB97M-V electronic energy": 367.3, "spin–orbit shift": 0.0, "PBE0-D3(BJ) zero-point energy": -23.9, "heating to 298 K": 6.5}, "PBE0-D3(BJ)_entropy_at_298_K_J_per_mol_K": 173, "ωB97M-V_Gibbs_energy_at_1_bar_kJ_per_mol": {"298 K": 298, "500 K": 263, "700 K": 229}, "D3(BJ)_dispersion's_part_of_PBE0's_value_kJ_per_mol": 6.0}, "the_broken_bond_in_PBE0-D3(BJ)": {"ligand": "NH2", "distances_Å": {"P–N": 1.726}, "bond_order": 0.88, "relaxed_force_constant_N_per_m": 359, "ligand's_intrinsic_charge_e": -0.31, "ligand's_Bader_charge_e": -0.67, "electronic_energy_to_part_the_unrelaxed_fragments_kJ_per_mol": 382, "their_relaxation_afterwards_kJ_per_mol": {"the rest": -29, "the ligand": -3}}, "ceilings_on_the_rate": {"method": "A rough ceiling, as no path was searched: the equilibrium constant, times the rate at which the two products would rejoin if every collision of hard spheres 5 Å across did so, and at most kT/h. A barrier to rejoining, a change of spin or the need to line up makes the real rate lower, perhaps by powers of ten. It's the forward rate alone, in the high-pressure limit, so a small molecule at a reactor's pressure can be far slower, and a surface far faster. The rates aren't checked against measurements, and an error of 10 kJ/mol changes one 8-fold at 300 °C. The methods share their entropies, whose error can be tenfold too, and isn't in the spread.", "200 °C": {"log10_of_the_rate_per_s": {"ωB97M-V": -19.6, "PBE0-D3(BJ)": -17.9, "r²SCAN-D4": -16.5, "ωB97M(2)": -19.8, "CCSD(T)": -18.8}, "spread_across_methods_in_powers_of_ten": 3.3, "in_ωB97M-V": {"set_by": "the products' parting", "ΔH_kJ_per_mol": 350, "log10_of_the_prefactor_of_exp(−ΔH/RT)_per_s": 19.1}}, "300 °C": {"log10_of_the_rate_per_s": {"ωB97M-V": -12.9, "PBE0-D3(BJ)": -11.5, "r²SCAN-D4": -10.4, "ωB97M(2)": -13.1, "CCSD(T)": -12.3}, "spread_across_methods_in_powers_of_ten": 2.7, "in_ωB97M-V": {"set_by": "the products' parting", "ΔH_kJ_per_mol": 349, "log10_of_the_prefactor_of_exp(−ΔH/RT)_per_s": 19.0}}, "400 °C": {"log10_of_the_rate_per_s": {"ωB97M-V": -8.2, "PBE0-D3(BJ)": -7.0, "r²SCAN-D4": -6.0, "ωB97M(2)": -8.4, "CCSD(T)": -7.7}, "spread_across_methods_in_powers_of_ten": 2.3, "in_ωB97M-V": {"set_by": "the products' parting", "ΔH_kJ_per_mol": 349, "log10_of_the_prefactor_of_exp(−ΔH/RT)_per_s": 18.9}}}, "species": [{"species": "P(NH2)3", "name": "triaminophosphine", "formula": "H6N3P", "spin": "singlet", "starts_relaxed": {"by the learned potential": 32, "by DFT, until clearly higher": 1}, "in_PBE0-D3(BJ)": {"bonds_to_the_centre": [{"ligand": "NH2", "count": 2, "distances_Å": {"P–N": 1.693}, "bond_order": 0.94, "relaxed_force_constant_N_per_m": 354, "ligand's_intrinsic_charge_e": -0.33}, {"ligand": "NH2", "count": 1, "distances_Å": {"P–N": 1.726}, "bond_order": 0.88, "relaxed_force_constant_N_per_m": 359, "ligand's_intrinsic_charge_e": -0.31}], "angles_degrees": {"N–P–N": [94, 112]}, "centre's_charge_e": {"intrinsic": 0.97, "Bader": 2.11}, "dipole_moment_D": 1.37, "highest_filled_level_eV": -6.12, "orbital_gap_eV": 5.89, "zero_point_energy_kJ_per_mol": 212.2, "entropy_at_298_K_J_per_mol_K": 311, "strongest_harmonic_infrared_bands_[cm⁻¹,km/mol]": [[407, 214], [487, 128], [710, 193], [829, 131], [1568, 123]], "atoms_Å": "P 0.000 0.000 0.000; N 0.863 0.616 -1.320; H 0.359 0.679 -2.189; H 1.832 0.356 -1.442; N 0.260 -1.661 0.203; H 1.203 -2.023 0.148; H -0.421 -2.271 -0.217; N 1.203 0.451 1.152; H 0.973 0.117 2.078; H 1.327 1.454 1.185"}}, {"species": "P(NH2)2", "name": "diamidophosphorus", "formula": "H4N2P", "spin": "doublet", "⟨S²⟩_in_ωB97M-V": 0.753, "starts_relaxed": {"by the learned potential": 32, "by DFT, until clearly higher": 3}, "in_PBE0-D3(BJ)": {"bonds_to_the_centre": [{"ligand": "NH2", "count": 2, "distances_Å": {"P–N": 1.702}, "bond_order": 1.05, "relaxed_force_constant_N_per_m": 357, "ligand's_intrinsic_charge_e": -0.27}], "angles_degrees": {"N–P–N": [95]}, "centre's_charge_e": {"intrinsic": 0.55, "Bader": 1.35}, "centre's_intrinsic_spin_population": 0.8, "dipole_moment_D": 1.15, "highest_filled_level_eV": -4.6, "orbital_gap_eV": 3.36, "zero_point_energy_kJ_per_mol": 137.9, "entropy_at_298_K_J_per_mol_K": 289, "strongest_harmonic_infrared_bands_[cm⁻¹,km/mol]": [[501, 210], [546, 191], [833, 88], [1564, 74], [3671, 64]], "atoms_Å": "P 0.000 0.000 0.000; N 1.387 0.724 -0.672; H 1.208 1.542 -1.234; H 2.054 0.106 -1.116; N 0.850 -1.127 0.952; H 0.273 -1.808 1.420; H 1.566 -0.760 1.565"}}, {"species": "NH2", "name": "aminyl radical", "formula": "H2N", "smiles": "[NH2]", "spin": "doublet", "⟨S²⟩_in_ωB97M-V": 0.753}], "run_times": ["search over shapes, conformers and spins, with the learned potential OrbMol-v2, 3 runs (3 to 10 atoms): 13 to 44 s each on 4 vCPUs (AMD EPYC).", "PBE0-D3(BJ) relaxations and vibrations, in the DFT code, 3 runs (3 to 10 atoms): 11 to 61 s each on 4 vCPUs (AMD EPYC).", "single points in four functionals, with PBE0's charges and bond orders, in the DFT code, 3 runs (3 to 10 atoms): 13 to 45 s each on 4 vCPUs (AMD EPYC).", "CCSD(T) in a triple-zeta basis, and MP2 in a quadruple-zeta one, in the DFT code, 2 runs (7 to 10 atoms): 26 to 28 s each on 8 vCPUs (AMD EPYC).", "CCSD(T) in a triple-zeta basis, and MP2 in a quadruple-zeta one, in the DFT code (3 atoms): 6 s on 4 vCPUs (AMD EPYC).", "PBE0-D3(BJ) single points of the two unrelaxed fragments, in the DFT code (7 atoms): 7 s on 4 vCPUs (AMD EPYC)."]}